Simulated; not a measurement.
{"formula": "WS2", "space_group": "P6_3/mmc", "property": "point defect", "of": {"defect": "As on W's site"}, "method": {"name": "DD-RSH-CAM supercell at one k-point, with the atoms relaxed from where r²SCAN+rVV10 left them after a search in PBEsol, and corrected for its size, with r²SCAN+rVV10's changes of energy in a larger supercell of 114 atoms", "program": "VASP 6.6.1, with our DFT code for the band gap and the permittivities, our DFT code for the step to the valence-band top and the gap's change on relaxing, and pydefect 0.10.1 for the correction", "known_error": "This sort of defect wasn't checked systematically, but donors' levels deeper than 0.1 eV were 0.4 eV from measured ones on average, and anion vacancies' 0.2 eV; those tests had no larger supercell and no relaxation in the hybrid. This method failed a later check on impurities of many sorts, though it would have passed without the cases in Ge. It missed 6 of 24 measured levels, and we allowed at most a fifth. With each missed one put at a band edge, it was off by 19% of the gap on average, and a guess of mid-gap by 28%. That leaves out 82 more, which it hadn't settled or hadn't been run for. Of the 17 in hosts other than Ge it missed 3, and was off by 14%, against that guess's 25%. Any check of this hybrid's levels against measurement, here or in the notes, used r²SCAN's step from the supercell's highest filled level to the valence-band top. None was repeated with the hybrid's own step, which is used here. That step is calculated in our DFT code, and is taken to be the same in VASP."}, "notes": ["Charges from +1 to −3 were calculated, in a supercell of 54 atoms whose images lie 9.5 Å apart. There, at one mean-value k-point, away from Γ, VASP relaxed 21 defect structures with PBEsol, and then, with r²SCAN+rVV10, the best at each charge that the defect held. A relaxation stops, often at its first step in the second functional, once it is predicted to gain under 4 meV more in the first or 8 meV in the second, and that gain is counted. One that runs out of steps may have up to 50 meV left. The size correction (after Kumagai and Oba) uses a static permittivity of 5.4 to 13.3 by axis.", "Only the nearest neighbours are listed, so longer bonds may be left out.", "The remaining notes are on the crystal's structure and ground state.", "The gap in r²SCAN+rVV10 is typically 20 to 30% too narrow, by our tests."], "caution": "Some of these results are doubtful; see the notes after them.", "values": {"host_band_gap_eV": 1.61, "stable_charges": [0, -1], "further_charges_may_be_stable": true, "transition_levels": [{"charges": "0/-1", "above_valence_band_eV": 0.36, "below_conduction_band_eV": 1.25}], "capture_of_a_carrier": {"charge_before": 0, "captures": "electron", "zero_phonon_line_eV": 1.25, "relaxation_energy_eV": 0.03, "mean_phonon_energy_meV": null, "huang_rhys_factor": null, "classical_barrier_to_nonradiative_capture_eV": null, "emission_peak_if_radiative_eV": 1.22, "emission_width_at_300_K_eV": 0.1}}, "structure": {"cell": {"a": 3.17, "c": 12.492}, "sites": [["W", "2c", "1/3", "2/3", 0.25], ["S", "4f", "1/3", "2/3", 0.6249]], "relaxed_in": "r²SCAN+rVV10", "starting_structure": "a measured one from the Crystallography Open Database"}, "ground_state": {"method": "r²SCAN+rVV10", "program": "our DFT code", "energy_above_hull_meV_per_atom": 0, "magnetic_order": "none"}, "notes_on_the_results": {"notes": ["VASP then relaxed the perfect cell and five of the defect's structures in DD-RSH-CAM, on the same lattice but without dispersion forces. The perfect cell's atoms moved by up to 0.02 Å, which gained 0.17 eV, and the defect's structures were given the same moves beforehand. The valence-band top is the perfect cell's highest level, moved by DD-RSH-CAM's own step from its k-point to the true top, and the gap of 1.6 eV is DD-RSH-CAM's by our DFT code. These values leave out spin–orbit coupling, which narrows the ground state's gap by 0.05 eV. The step from the perfect cell's highest filled level to the valence-band top is 0.38 eV, by two DD-RSH-CAM runs in our DFT code: the relaxed perfect supercell at its one k-point, and the crystal's own cell on a k-mesh, with its atoms given that part of the supercell's moves which keeps the crystal's symmetry. Having only one k-point shifts that level, usually downwards through the exact exchange, and counting the step from it cancels that error. DD-RSH-CAM's share of exact exchange falls from 100% at short range to 9% at long range, which is the inverse of the crystal's electronic permittivity, and is half way between at 0.3 Å. Where a band edge is made of d levels whose shell isn't full, DD-RSH-CAM's gap can be far too wide: by 1 to 3 eV in the monoxides from MnO to NiO (Liu et al., 2020, J. Phys.: Condens. Matter 32, 015502). In our tests it is 0.7 eV too wide in TiO₂, whose shell is empty, and in LiCoO₂, whose cobalt has no moment, it is 6.5 eV where HSE06 gives 4.2.", "A charge of −2 isn't counted, since in r²SCAN the last carrier at −2 lies on the host, and is repelled by the defect.", "With r²SCAN+rVV10, VASP also relaxed the states that are stable or nearly so in a larger supercell, of 114 atoms whose images lie 13.8 Å apart, and corrected them likewise. That changed their energies by −0.03 eV at 0, −0.17 eV at −1, −0.19 eV at −2 and −0.06 eV at −3. DD-RSH-CAM wasn't run in that cell, and its energies at those charges are given the same changes. A still larger cell might move a level by up to as much again, either way.", "Not every state passed its checks in the larger supercell: at a charge of +1, a filled level lies too near an empty one there to be sure that it holds its electrons. So that cell gives no settled energy at a charge of +1. Any figure for that charge is only rough, and takes its change from the nearest states that passed, as −0.03 eV at +1.", "As the Fermi level rises through the gap, the defect's charge seems to go from 0 to −1, then −2. (0/−1) lies 0.36 eV above the valence-band top and 1.25 eV below the conduction-band bottom. (−1/−2) isn't settled, and came out 1.57 eV above the valence-band top and 0.03 eV below the conduction-band bottom. It isn't known whether the defect can turn positive.", "At a charge of 0, with one unpaired electron and 84% of the atoms' spin on four W, it has 6 S at 2.37 to 2.72 Å, where W had 6 S at 2.39 Å, and lies 0.4 Å off the site. At a charge of −1, it has 6 S at 2.36 to 2.70 Å, where W had 6 S at 2.39 Å, and lies 0.4 Å off the site. At a charge of −2, with one unpaired electron and 64% of the atoms' spin on two W and two S, it has 6 S at 2.40 to 2.69 Å, where W had 6 S at 2.39 Å, and lies 0.3 Å off the site.", "The defect's own relaxation in DD-RSH-CAM gained 0.01 eV at +1, 0.01 eV at 0, 0.01 eV at −1, 0.01 eV at −2 and 0.01 eV at −3.", "At a charge of 0 the defect can capture an electron from the conduction-band bottom, which frees 1.25 eV. The atoms then move, by 0.8 amu^½ Å in mass-weighted distance, and give 0.03 eV to phonons, so the emission peaks at 1.22 eV. They relax too little within the cell for the phonons' energy to be told from noise, but by a classical estimate the band is 0.10 eV wide at half its height at 300 K. As it came, that energy is 31 meV, for a Huang–Rhys factor of 1.0, which is only for information. The two states' parabolas cross 11.7 eV up, which is the classical barrier to capture without light. Any error in DD-RSH-CAM's gap passes into these energies. With so little relaxation the barrier can't be told from noise either. This hybrid's light wasn't checked against measurement.", "That near the conduction-band bottom, and at so high a charge, (−1/−2) may not lie in the gap at all, given the error of the correction for the cell's size."]}, "run_times": {"this_property": ["Our DFT code, r²SCAN DFPT permittivity and Born charges with their ground state (6 atoms, 243 k-points, further k-points of its own for the field's response): 30 s on 4 vCPUs (AMD EPYC).", "Our DFT code, RPA@r²SCAN dielectric matrix at one q-point with its ground state (6 atoms, 9 k-points, 976 empty bands, 150 eV screening cutoff): 7 s on 16 vCPUs (AMD EPYC).", "Our DFT code, DD-RSH-CAM single point (6 atoms, 243 k-points): 22 s on 16 vCPUs (AMD EPYC).", "Our DFT code, DD-RSH-CAM's screened stand-in single point with band energies (6 atoms, 243 k-points, bands at 4 k-points): 52 s on 16 vCPUs (AMD EPYC).", "Our DFT code, r²SCAN single point, 2 runs (6 atoms): 5 s (98 k-points) and 5 s (432 k-points) on 4 vCPUs (AMD EPYC).", "Our DFT code, r²SCAN single point with band energies, 4 runs (6 atoms): from 4 s (98 k-points, bands at 7 k-points) to 5 s (98 k-points, bands at 21 k-points) on 4 vCPUs (AMD EPYC), summing to 18 s.", "Our DFT code, HSE06 single point with band energies (6 atoms, 243 k-points, bands at 4 k-points): 33 s on 16 vCPUs (AMD EPYC).", "Our DFT code, r²SCAN DFPT Γ-point phonons, permittivity and Born charges with their ground state (6 atoms, 243 k-points, further k-points of its own for the field's response): 18 s on 16 vCPUs (AMD EPYC).", "pydefect, finite-size charge corrections, 34 runs: 2 to 4 s each on 4 vCPUs (AMD EPYC), summing to 1.9 min.", "Our DFT code, DD-RSH-CAM single point of the perfect supercell for the step to the valence-band top (54 atoms, 1 k-point): 14 s on 16 vCPUs (Intel Xeon).", "Our DFT code, DD-RSH-CAM single point with band edges, on the relaxed atoms, for the step to the valence-band top (6 atoms, 162 k-points): 57 s on 16 vCPUs (Intel Xeon).", "Our DFT code, DD-RSH-CAM single point with band edges for the step to the valence-band top (6 atoms, 162 k-points): 45 s on 16 vCPUs (Intel Xeon).", "Its runs, timed or not, include those on the perfect crystal, and the semilocal search for the defect's structures."]}}